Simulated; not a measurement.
{"formula": "ScBi", "space_group": "P6_3/mmc", "property": "Bader charges", "method": {"name": "r²SCAN+rVV10, with Bader's analysis of the density", "program": "our DFT code", "known_error": "In our tests on over 100 crystals, our DFT code's and VASP's mean charges of an element differed by 0.01 e in the median, and by about 0.3 e at most, in perchlorates, where our DFT code's match a calculation with all the electrons."}, "notes": ["A Bader charge is not an oxidation state: in a salt it's usually smaller, and in an alloy it also counts how the atoms share the space.", "Our own script averages the atoms' charges, and gives any maximum of the density on a bond between two like atoms of a non-metal or metalloid to those atoms.", "Electrons between the atoms, as in an electride, count as an atom's unless the density has a maximum there.", "The values leave out spin–orbit coupling."], "structure": {"cell": {"a": 4.232, "c": 7.036}, "sites": [["Sc", "2a", 0, 0, 0], ["Bi", "2c", "1/3", "2/3", 0.25]], "relaxed_in": "r²SCAN+rVV10", "starting_structure": "a calculated one from the Alexandria database"}, "values": {"mean_charges_e": {"Sc": 1.54, "Bi": -1.54}, "mean_basin_volumes_Å3": {"Sc": 12.8, "Bi": 41.8}}, "ground_state": {"method": "r²SCAN+rVV10", "program": "our DFT code", "energy_above_hull_meV_per_atom": 0, "magnetic_order": "none"}, "run_times": {"this_property": ["Our DFT code, r²SCAN+rVV10 single point with Bader charges (4 atoms, 2,560 k-points): 12 s on 4 vCPUs (AMD EPYC)."]}}